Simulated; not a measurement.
{"formula": "Ca2OTe", "space_group": "P4/nmm", "property": "Seebeck coefficient against doping and temperature", "of": {"carriers": "holes"}, "method": {"name": "Boltzmann equation at a constant relaxation time, on HSE06's bands with spin–orbit coupling, as our own script fitted them to its levels and r²SCAN's", "program": "The DFT code and BoltzTraP2 26.3.1", "known_error": "In our only tests with gaps over 1 eV in r²SCAN, on three oxides and TiCoSb, whose gaps reach 2.2 eV, it fell short of all 14 measured coefficients, typically by a third. Our checks add no k-points between the lines that a note describes, so a value can occasionally be off by several times what they show, above all where many bands cross near an edge, as in a supercell."}, "notes": ["Each mass is that of one parabolic band with as many holes and the same conductivity or Seebeck coefficient.", "The values without an axis are for grains of all orientations side by side.", "While one sign of carrier conducts, the coefficient depends on how the relaxation time changes with energy, and not on its length. The second set of values has scattering in proportion to the density of states, which in doped crystals missed measurements by more, nearly always falling short, and sometimes had the wrong sign.", "The highest power factor is sought among the dopings of 10¹⁷ to 10²¹ per cm³ that give the coefficient the carriers' own sign, and leave the Fermi level within 0.5 eV of the gap.", "Doping only moves the Fermi level in the static crystal's bands, which is crude at 10²¹ per cm³. Phonon drag and polarons are left out, and whether the crystal can be so doped or so heated isn't calculated.", "The remaining notes are on the crystal's structure and ground state.", "The gap in r²SCAN is typically 20 to 30% too narrow, by our tests.", "With spin–orbit coupling a gap in r²SCAN is usually too narrow, so it needn't be nearer the real one than the gap without."], "values": {"net_doping_per_cm3": [1e+18, 1e+19, 1e+20, 1e+21], "seebeck_coefficient_microvolt_per_K": {"300 K": [513, 318, 142, 34], "600 K": [604, 406, 215, 68], "900 K": [657, 459, 265, 101]}, "seebeck_coefficient_with_scattering_by_density_of_states_microvolt_per_K": {"300 K": [441, 248, 96, 11], "600 K": [546, 349, 164, 28], "900 K": [600, 402, 210, 49]}, "seebeck_coefficient_by_axis_microvolt_per_K": {"a": {"300 K": [504, 308, 133, 32], "600 K": [594, 397, 206, 66], "900 K": [649, 451, 258, 100]}, "c": {"300 K": [594, 395, 191, 39], "600 K": [651, 452, 253, 74], "900 K": [687, 489, 290, 103]}}, "conductivity_over_relaxation_time_1e18_per_ohm_m_s": {"300 K": [0.046, 0.46, 4.1, 26], "600 K": [0.037, 0.37, 3.5, 24], "900 K": [0.031, 0.31, 3.0, 23]}, "conductivity_over_relaxation_time_by_axis_1e18_per_ohm_m_s": {"a": {"300 K": [0.062, 0.61, 5.2, 28], "600 K": [0.046, 0.46, 4.2, 27], "900 K": [0.037, 0.37, 3.5, 26]}, "c": {"300 K": [0.015, 0.15, 1.9, 21], "600 K": [0.019, 0.2, 2.0, 20], "900 K": [0.02, 0.2, 2.0, 18]}}, "fermi_level_below_the_valence_band_top_eV": {"300 K": [-0.09, -0.03, 0.05, 0.25], "600 K": [-0.24, -0.12, 0.01, 0.24], "900 K": [-0.41, -0.23, -0.05, 0.22]}, "conductivity_mass_in_electron_masses": {"300 K": [0.61, 0.62, 0.69, 1.1], "600 K": [0.76, 0.76, 0.81, 1.2], "900 K": [0.89, 0.9, 0.93, 1.2]}, "seebeck_mass_in_electron_masses": {"300 K": [1.2, 1.2, 1.2, 1.1], "600 K": [1.2, 1.2, 1.2, 1.2], "900 K": [1.2, 1.2, 1.2, 1.2]}, "highest_power_factor_over_relaxation_time_1e10_W_per_m_K2_s": {"300 K": 8.3, "600 K": 17, "900 K": 27}, "doping_at_that_power_factor_per_cm3": {"300 K": 9e+19, "600 K": 2e+20, "900 K": 4e+20}, "seebeck_coefficient_at_that_power_factor_microvolt_per_K": {"300 K": 153, "600 K": 162, "900 K": 161}, "gap_of_these_bands_eV": 2.52}, "structure": {"origin_choice": 2, "cell": {"a": 4.505, "c": 9.035}, "sites": [["Ca", "2a", 0.75, 0.25, 0], ["Ca", "2c", 0.25, 0.25, 0.3246], ["O", "2c", 0.25, 0.25, 0.0776], ["Te", "2c", 0.25, 0.25, 0.6859]], "relaxed_in": "r²SCAN", "starting_structure": "a guess, made by putting other elements into another crystal's structure, and relaxing or resizing it with learned potentials"}, "ground_state": {"method": "r²SCAN", "program": "dft", "energy_above_hull_meV_per_atom": 26, "magnetic_order": "none"}, "notes_on_the_results": {"notes": ["The bands are r²SCAN's, corrected by a fit to HSE06's own levels at 74 k-points. Near the edges the fit misses a point that is left out of it by about 9 meV, on average.", "The bands have a gap of 2.52 eV, against a gap of 2.12 eV in r²SCAN with spin–orbit coupling.", "Within 0.3 eV of their top, the valence bands have maxima at Z (one valley). Valleys with a barrier of under 15 meV between them count as one. Where two bands cross, the interpolation can make the crossing look like a valley.", "The sums count the calculated bands' states within 1.2 eV of the band edges, with BoltzTraP2's limit on the Fermi function's argument (fd._FD_XMAX) set to 60. For the second set, our script finds the mean squared velocity at each energy in bins of 0.005 meV, on up to eight randomly shifted k-meshes.", "BoltzTraP2 interpolated the bands from 214 k-points that symmetry leaves distinct, and misses further points near the edges by about 1 meV. The crystal's lattice planes lie up to 9.0 Å apart, so each k-point near a band edge was put on a line of 12 across the zone, at right angles to those planes. As a check, the sums were repeated with lines of half as many, and with a Fourier series that is smoother from one line to the next, each time with other random shifts. That changes the given tables of Seebeck coefficients and conductivities by 1% or less, with a coefficient's size taken as at least 86 μV/K and at most 500."]}, "run_times": {"this_property": ["r²SCAN+SOC single point with band energies, 3 runs (8 atoms, 75 k-points): from 5 s (bands at 30 k-points) to 21 s (bands at 60 k-points) on 16 vCPUs, summing to 41 s.", "r²SCAN+SOC single point with band energies (8 atoms, 75 k-points, bands at 6 k-points): 23 s on 4 vCPUs (Intel Xeon).", "Gaussian-process model of a hybrid's correction to the bands, 4 runs: 1 s each on 4 vCPUs (AMD EPYC), summing to 4 s.", "HSE06+SOC single point with band energies, 3 runs (8 atoms, 18 k-points, light settings): from 35 s to 97 s (both of those: bands at 20 k-points) on 16 vCPUs, summing to 3.5 min.", "r²SCAN+SOC single point with band energies (8 atoms, 75 k-points, bands at 120 k-points): 25 s on 16 vCPUs (Intel Xeon).", "BoltzTraP2, band interpolation and Boltzmann transport, 3 runs (8 atoms, 7 bands): from 28 s (214 irreducible k-points) to 30 s (155 irreducible k-points) on 4 vCPUs (AMD EPYC), summing to 87 s.", "BoltzTraP2, band interpolation and search for valleys (8 atoms, 7 bands, 100 irreducible k-points): 5 s on 4 vCPUs (AMD EPYC).", "Together these used 81 vCPU-minutes."]}}